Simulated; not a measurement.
{"formula": "FrCoO2", "space_group": "Cmcm", "property": "magnetic ordering temperature, exchange couplings and magnons", "method": {"name": "r²SCAN linear response, with a classical Monte Carlo", "program": "The DFT code and UppASD 6.0.2"}, "notes": ["The spins are turned slightly, with all the electrons free to relax, and the energy is mapped on E = −Σ J e·e over pairs of unit vectors, so a positive J favours parallel spins.", "The magnons are from linear spin-wave theory without anisotropy.", "The response leaves out the U with which the crystal was relaxed.", "The Curie–Weiss temperature is much rougher than an ordering temperature, and can have the wrong sign where couplings compete.", "A coupling's neighbours are the number of such pairs that an atom of its first site has, on average.", "With the same couplings, quantum spins S would have mean-field and Curie–Weiss temperatures (S + 1)/S times as large as these classical ones.", "The values leave out spin–orbit coupling.", "The remaining notes are on the crystal's structure and ground state.", "Nearly all the compounds of Fr from which the hull is built are copies of like elements' compounds, so a missing competing phase is likelier than usual.", "In our tests on oxides, the gap in r²SCAN with a U missed measured ones by 0.5 eV on average, and was about as often too wide as too narrow.", "r²SCAN+U can choose the wrong magnetic order, or give one to a crystal that really has none."], "caution": "Some of these results are doubtful; see the notes after them.", "structure": {"cell": {"a": 5.51, "b": 12.431, "c": 5.454}, "sites": [["Fr", "4c", 0, 0.1851, 0.25], ["Co", "4c", 0, 0.4985, 0.25], ["O", "8f", 0, 0.4019, 0.5028]], "relaxed_in": "r²SCAN+U (U = 2.3 eV on Co)", "starting_structure": "a guess, made by putting other elements into another crystal's structure, with its cell estimated from like compounds, by learned potentials and a fit to DFT's volumes"}, "values": {"neel_temperature_K": null, "mean_field_temperature_K": 372, "curie_weiss_temperature_K": -366, "model_keeps_the_order": true, "magnon_bandwidth_meV": 104, "fastest_magnon_speed_km_per_s": 43, "slowest_magnon_speed_km_per_s": 1.6, "mean_spins_with_what_they_induce_μB": {"Co": 1.87}, "chief_couplings": [{"pair": "Co–Co", "distance_Å": 2.73, "neighbours": 2, "spins": "opposed", "J_meV": -47.6}, {"pair": "Co–Co", "distance_Å": 5.45, "neighbours": 2, "spins": "parallel", "J_meV": 0.33}, {"pair": "Co–Co", "distance_Å": 6.15, "neighbours": 4, "spins": "opposed", "J_meV": -0.03}, {"pair": "Co–Co", "distance_Å": 7.36, "neighbours": 4, "spins": "opposed", "J_meV": -0.02}]}, "ground_state": {"method": "r²SCAN+U", "program": "dft", "energy_above_hull_meV_per_atom": 17, "magnetic_order": "antiferromagnetic"}, "notes_on_the_results": {"notes": ["In this calculation it is an insulator.", "All of one atom's couplings add up to: Co +96.0 meV. In such a sum each counts as positive where it favours this order. The model fades them out between 7 and 14 Å, and each sum is of the faded ones, though the chief couplings are given whole. In the model, parallel spins lie 95 meV per spin above this order, with the structure held.", "In the model this order is stable against every small turn, so no spiral, canting or other order lies lower.", "In a classical Monte Carlo (UppASD) it orders at 25 K, against 372 K in mean field. Its couplings of over a twentieth of the strongest join the spins only into chains. The Monte Carlo's figure then rests on what little holds the order together, and on the shape of the sample that was simulated, so it isn't given as a value. Whether and where the real crystal orders would also depend on quantum fluctuations and on the anisotropy, which is left out.", "The response is on a k-mesh of 144 points, with a smearing of 0.05 eV.", "The remaining notes are on the crystal's structure and ground state.", "The crystal's relaxation began in space group C2/c with 8 atoms in the primitive cell, and ended within 0.03 Å of the higher symmetry of space group Cmcm.", "The crystal lies 17 meV per atom above another structure of this formula, one built by analogy with a form of CsCoO₂, in space group Cmce."]}, "run_times": {"this_property": ["r²SCAN single point (8 atoms, 72 k-points, spin-polarised, light settings): 62 s on 4 vCPUs (Intel Xeon).", "r²SCAN single point with exchange couplings (8 atoms, 144 k-points, spin-polarised): 4.7 min on 16 vCPUs (Intel Xeon).", "UppASD, classical Heisenberg Monte Carlo temperature scan with the model's ground state and spin waves (2 spins and 128 couplings per cell, supercells of some thousands of spins): 2.5 min on 2 vCPUs (AMD EPYC).", "Together these used 85 vCPU-minutes."]}}